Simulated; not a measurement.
{"fragment": "cyclo[C(CHCH3)CHCHCHCH]", "formula": "C7H8", "face": "NiSi₂(111)", "about": "Part of a network of reactions for the thermal atomic layer deposition of NiSi2 on itself. The slab was cut from the crystal at rev-vdW-DF2's lattice (a = 5.437 Å), and is 10.9 Å thick, with its lowest 50% of atoms held and Si outermost. In rev-vdW-DF2 it had the lowest surface energy of 18 endings of 9 low-index faces that aren't polar, each in its smallest cell, at chemical potentials midway between those of the film's equilibria with its two neighbouring solids. In rev-vdW-DF2's tests of this slab with Cl, CO and an adatom, a finer k-mesh than the energies' moved an energy of adsorption by up to 0.02 eV (2.5%), a wider cell (where the site was the same) by 0.009 eV (1.1%), and more held layers by 0.01 eV (1.2%), where the percentages are of those energies' mean size.", "method": "Plane-wave PAW DFT. rev-vdW-DF2 made the structures and vibrations, from starts that learned potentials proposed, and r²SCAN+rVV10, optB88-vdW and RPBE are single points on those structures. optB88-vdW is close kin to rev-vdW-DF2, so their agreement shows little, and RPBE has no dispersion, so it binds large fragments too weakly. A star marks what is adsorbed. Each fragment is alone in its cell on a clean face, where a film that grows is crowded and rough. Energies are electronic, with no zero-point energy unless they say so. The slab is Ni36Si72, with its lowest 54 atoms held, in a cell of 1.15 nm² by 27.5 Å, with a dipole correction. Its k-mesh is 2×2 shifted for structures and 3×3 shifted for energies, which are extrapolated from a Gaussian smearing of 0.2 eV. Each energy had a search for lower electronic states. rev-vdW-DF2's also tested for a magnet, and the other methods have spin only where it found one. Free molecules and solids were relaxed in rev-vdW-DF2 too, in cells and meshes of their own, and each method has one cutoff for them and the slab. Atoms count as bonded within 1.22 times the sum of their covalent radii plus 0.1 Å, and hollows of different stacking aren't told apart. Wavenumbers are with the slab held still, so by the reduced mass the stretch of a bond to one of its atoms is too low, by up to about half where that atom is much the lighter.", "search": "The learned potential PET-MAD relaxed 112 starts, which were made by docking it at random sites. It then tried 96 changes to the lowest. Another learned potential relaxed 144 more starts. DFT relaxed 4 of the proposed structures.", "known_errors": ["Against 9 binding energies of H, O and small molecules on Ru, Rh and Ir, derived from measurements, the mean absolute error was 0.33 eV (29% of the mean size) in rev-vdW-DF2, 0.49 (43%) in r²SCAN+rVV10, 0.33 (29%) in optB88-vdW and 0.29 (25%) in RPBE. In rev-vdW-DF2, all of them were too strong. RPBE's error is mostly that of NH₃ and two alkanes, which it binds too weakly or not at all. In rev-vdW-DF2, 7 differences between them of over 0.2 eV (0.61 on average) were 25% off, and 100% had the right sign. So rev-vdW-DF2 missed our pass mark (0.2 eV and 25%, with differences under 50% off and 85% right in sign). Trends between faces are barely tested. No measured case had a halogen, a precursor or a large ligand, or was on Mo or a compound.", "A random 75 early fragments were searched again, about three times as hard and from another seed. In rev-vdW-DF2 that found a state over 0.1 eV lower (3% of a mean formation energy) in 6 of them, by at most 0.8 eV. The larger ones among them had had about 50 to 65 starts on PET-MAD, where later ones have 112."], "first_starts_that_became_something_else_on_PET-MAD": {"cyclo[C(CHCH3)CH2CCHCH]*": 1, "cyclo[CH(CCHCH3)CHCHCH]*": 1, "[CH3][CH]1[C]2[CH][CH][CH][CH]21*": 1}, "adsorption_energy_eV": {"reaction": "cyclo[C(CHCH3)CHCHCHCH](g) → cyclo[C(CHCH3)CHCHCHCH]*", "rev-vdW-DF2": -2.21, "r²SCAN+rVV10": -2.45, "optB88-vdW": -2.22, "RPBE": -0.88, "range": "1.57 eV, 81% of their mean size (0.24 eV without RPBE)", "signs": "agree"}, "formation_energy_eV": {"reaction": "7 CH4(g) → cyclo[C(CHCH3)CHCHCHCH]* + 10 H2(g)", "rev-vdW-DF2": 6.07, "r²SCAN+rVV10": 6.89, "optB88-vdW": 5.99, "RPBE": 8.15, "range": "2.16 eV, 32% of their mean size (0.90 eV without RPBE)", "signs": "agree"}, "desorption": {"about": "Whole, by detailed balance with an ideal gas, assuming that every collision sticks with no barrier, on 15 sites a nm². It may react sooner. The adsorbate's atoms vibrate harmonically on a rigid slab, with imaginary modes and those under 50 cm⁻¹ raised to that, which understates the entropy of what is loosely bound.", "°C": [200, 300, 400], "rev-vdW-DF2_zero_point_change_on_adsorbing_eV": 0.03, "free_energy_of_adsorption_at_10_Pa_eV": {"rev-vdW-DF2": [-0.74, -0.44, -0.14], "r²SCAN+rVV10": [-0.98, -0.68, -0.38], "optB88-vdW": [-0.75, -0.45, -0.16], "RPBE": [0.59, 0.89, 1.19]}, "log10_rate_constant_per_s": {"rev-vdW-DF2": [-4.0, 0.0, 2.8], "r²SCAN+rVV10": [-6.5, -2.1, 1.0], "optB88-vdW": [-4.1, -0.1, 2.7], "RPBE": [10.2, 11.7, 12.7], "range": [16.7, 13.8, 11.7], "range_without_RPBE": [2.5, 2.1, 1.8]}}, "in_rev-vdW-DF2": {"bonded": "C to 1 Si (×3)", "bonds_to_the_slab_Å": {"C5–Si(s)": [2.01], "C8–Si(s)": [2.19], "C14–Si(s)": [2.13]}, "own_bonds_Å": {"C1–C5": 1.53, "C5–C7": 1.47, "C7–C8": 1.45, "C8–C10": 1.47, "C10–C12": 1.36, "C7–C14": 1.46, "C12–C14": 1.48}, "bader_charge_e": -1.01, "bader_charges_e": {"C1": 0.02, "C5": -0.47, "C7": -0.03, "C8": -0.3, "C10": -0.04, "C12": -0.04, "C14": -0.36}, "work_function_eV": {"clean": 4.74, "with_it": 4.15}, "largest_move_of_a_slab_atom_Å": 0.15, "wavenumbers_cm-1": "83 96 112 187 209 213 227 240 279 405 467 562 612 672 741 803 837 850 890 903 935 976 984 1007 1036 1067 1089 1144 1196 1246 1302 1339 1352 1378 1437 1443 1515 2924 2943 2991 3003 3021 3044 3104 3123", "poses_and_their_eV_above_it_on_the_structures_mesh": [["C to 1 Si (×3)", 0.0], ["C to 1 Si (×3); C to 1 Ni", 0.44]], "structure_Å": "C1 0.00 0.00 2.74; H2 0.11 -1.09 2.64; H3 0.04 0.26 3.81; H4 -1.00 0.27 2.36; C5 1.11 0.72 1.97; H6 2.10 0.34 2.28; C7 1.09 2.18 2.05; C8 -0.08 3.03 2.15; H9 -1.02 2.62 2.54; C10 0.41 4.35 2.58; H11 -0.24 5.20 2.80; C12 1.77 4.36 2.55; H13 2.41 5.22 2.75; C14 2.26 3.05 2.09; H15 3.20 2.64 2.49; Si(s) 1.06 0.16 0.04; Si(s) -0.76 3.34 0.09; Si(s) 2.88 3.34 0.07"}, "run_times": ["a search for a fragment's poses with the learned potential PET-MAD (123 atoms): 1,115 s on 16 vCPUs (AMD EPYC).", "relaxations with a learned potential, and not DFT (123 atoms): 26 s on one shared H100.", "rev-vdW-DF2 relaxation of a slab, 5 runs (108 to 123 atoms): 33 to 231 s each on 16 vCPUs (AMD EPYC).", "rev-vdW-DF2 single point on a slab, with a search for lower electronic states, 3 runs (108 to 123 atoms): 26 to 382 s each on 16 vCPUs (AMD EPYC).", "r²SCAN+rVV10 single point on a slab, with a search for lower electronic states, 2 runs (108 to 123 atoms): 128 to 154 s each on 16 vCPUs (AMD EPYC).", "optB88-vdW single point on a slab, with a search for lower electronic states, 2 runs (108 to 123 atoms): 47 to 105 s each on 16 vCPUs (AMD EPYC).", "RPBE single point on a slab, with a search for lower electronic states, 2 runs (108 to 123 atoms): 40 to 45 s each on 16 vCPUs (AMD EPYC).", "rev-vdW-DF2 force constants of an adsorbate by finite differences in the DFT code, 3 runs (123 atoms): 442 to 779 s each on 16 vCPUs (AMD EPYC)."]}